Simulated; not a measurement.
{"material": "Zn₀.₄₃₇₅Mg₀.₅₆₂₅S₀.₀₆₂₅Se₀.₉₃₇₅/GaAs on GaAs(110)", "family": "junctions between semiconductors of different families", "design": {"substrate": "GaAs", "face": "110", "first": "Zn0.4375Mg0.5625S0.0625Se0.9375", "second": "GaAs"}, "junction": "Zn₀.₄₃₇₅Mg₀.₅₆₂₅S₀.₀₆₂₅Se₀.₉₃₇₅/GaAs on GaAs(110)", "substrate": "GaAs", "face": "110", "method": "VASP. Each layer is strained to the substrate's lattice and relaxed in r²SCAN+rVV10. Its band edges are HSE06's, plus the shift that spin–orbit coupling gives the valence edge in r²SCAN. A superlattice of the two, relaxed in r²SCAN, lines them up. An alloy's conduction edge is the centre of its lowest unfolded valley. Its valence edge comes from the centre of its cell's three top levels, split again by the standard three-band formula, with its parents' calculated splitting under this strain and the cell's own strength of spin–orbit coupling.", "check_against_measurements": {"summary": "Against 14 measured junctions between families, the barrier for holes missed by 0.38 eV on average and by up to 0.75. Ten have germanium or its tin alloy as one side, six of them from one laboratory, and all ten steps came out too large in size. Only two join a III–V to a II–VI, and both came out about 0.2 eV too small. The other two, with silicon and copper chloride, came out 0.6 eV too small, and silicon-rich layers were left out of these rules after that was seen. Ten were measured on (001), where the offset depends on the interface's make-up, and all were calculated on (110). Barriers for electrons missed by 0.34 on average, their changes were no better than predicting none, and the gaps weren't scored.", "properties": {"barrier for holes": {"bar": "missed, with values 0.38 eV off on average against a bar of 0.34, though its error in a change is 0.17 where predicting no change has 0.49", "least_change_taken_as_resolved": "0.65 eV"}}, "failed": {"barrier for electrons": "an error in a change of 0.34 eV, against a bar of 0.17 and 0.33 for predicting no change"}}, "limits": "The atoms are at rest and the interfaces abrupt. Each layer is taken as coherent and uniform, whether or not it could be grown so. This method's gaps are mostly too small, by up to about 0.3 eV in cubic III–V compounds, 0.5 in cubic II–VI ones and 0.9 in ZnO, so it can close a narrow gap that is really open. Real interfaces between families mix and dope each other, which is left out. Against the centre of the top levels in cells of 256 atoms, in r²SCAN without spin–orbit coupling, an alloy's valence edge was mostly within 0.04 eV, but up to 0.12 too low in alloys of very unlike anions, whose highest, partly localised level lay up to 0.18 above it. The small cell also mixes the valleys, so the conduction edge can lie 0.3 eV above the cell's lowest level, and is then uncertain by about 0.1.", "definition": "A barrier is the step in energy that a carrier meets in passing from the first layer into the second, as the mean of the superlattice's two interfaces. For electrons it is the second layer's conduction edge less the first's, and for holes the first layer's valence edge less the second's.", "barriers_eV": {"HSE06": {"electrons": -0.227, "holes": -1.403}, "HSE06 with spin–orbit coupling": {"electrons": -0.227, "holes": -1.423}}, "alignment_as_calculated": "of type I, with both carriers in the second layer, though its smaller barrier is near enough to zero for the method's error to change the type", "first_layer": {"material": "Zn0.4375Mg0.5625S0.0625Se0.9375", "cell": "one special quasirandom structure of 32 atoms", "unstrained_a_by_Vegards_law_A": 5.791, "mean_strain_in_plane_percent": -2.42, "strain_along_growth_axis_percent": 2.19, "mean_tensile_stress_in_plane_GPa": -2.4, "mean_bond_lengths_A": {"Mg–S": 2.452, "Mg–Se": 2.531, "Zn–S": 2.343, "Zn–Se": 2.445}, "band_gap_eV": {"HSE06": 3.042, "HSE06 with spin–orbit coupling": 2.954}, "HSE06_valleys_above_conduction_edge_eV": {"Γ": [0.0], "X": [0.89, 0.89, 0.69], "Δ": [1.05, 1.05, 0.87], "L": [1.55, 1.56, 1.13, 1.12]}, "splitting_of_top_two_valence_bands_from_its_parents_under_this_strain_eV": 0.136, "small_cells_own_highest_level_above_the_valence_edge_eV": 0.0, "structure_before_relaxing": {"cell_A": [[7.992, 0.0, 0.0], [0.0, 11.302, 0.0], [0.0, 0.0, 8.311]], "symbols": ["Zn", "Se", "Zn", "Se", "Zn", "Se", "Zn", "Se", "Zn", "Se", "Zn", "Se", "Mg", "Se", "Mg", "Se", "Mg", "Se", "Zn", "S", "Mg", "Se", "Mg", "Se", "Mg", "Se", "Mg", "Se", "Mg", "Se", "Mg", "Se"], "positions_A": [[0.0, 0.0, 1.039], [0.0, 1.413, 3.117], [1.998, 2.826, 3.117], [1.998, 4.238, 1.039], [0.0, 0.0, 5.194], [0.0, 1.413, 7.272], [1.998, 2.826, 7.272], [1.998, 4.238, 5.194], [0.0, 5.651, 1.039], [0.0, 7.064, 3.117], [1.998, 8.476, 3.117], [1.998, 9.889, 1.039], [0.0, 5.651, 5.194], [0.0, 7.064, 7.272], [1.998, 8.476, 7.272], [1.998, 9.889, 5.194], [3.996, 0.0, 1.039], [3.996, 1.413, 3.117], [5.994, 2.826, 3.117], [5.994, 4.238, 1.039], [3.996, 0.0, 5.194], [3.996, 1.413, 7.272], [5.994, 2.826, 7.272], [5.994, 4.238, 5.194], [3.996, 5.651, 1.039], [3.996, 7.064, 3.117], [5.994, 8.476, 3.117], [5.994, 9.889, 1.039], [3.996, 5.651, 5.194], [3.996, 7.064, 7.272], [5.994, 8.476, 7.272], [5.994, 9.889, 5.194]]}, "structure_after_relaxing": {"cell_A": [[7.992, 0.0, 0.0], [0.0, 11.302, 0.0], [0.0, 0.0, 8.369]], "symbols": ["Zn", "Se", "Zn", "Se", "Zn", "Se", "Zn", "Se", "Zn", "Se", "Zn", "Se", "Mg", "Se", "Mg", "Se", "Mg", "Se", "Zn", "S", "Mg", "Se", "Mg", "Se", "Mg", "Se", "Mg", "Se", "Mg", "Se", "Mg", "Se"], "positions_A": [[0.034, 0.059, 1.058], [-0.014, 1.403, 3.12], [1.958, 2.83, 3.121], [1.935, 4.144, 1.042], [0.019, 0.06, 5.194], [0.048, 1.333, 7.319], [1.963, 2.82, 7.332], [1.977, 4.09, 5.228], [-0.034, 5.574, 1.074], [0.044, 7.002, 3.063], [1.965, 8.49, 3.114], [1.96, 9.886, 1.112], [0.009, 5.646, 5.212], [-0.024, 6.93, 7.402], [1.95, 8.508, 7.339], [1.944, 9.863, 5.155], [3.989, 0.085, 1.07], [4.01, 1.531, 3.124], [6.033, 2.887, 3.067], [6.06, 4.21, 1.128], [3.978, 0.096, 5.214], [3.971, 1.471, 7.34], [6.05, 2.912, 7.407], [5.999, 4.144, 5.165], [4.04, 5.583, 1.087], [3.955, 7.089, 3.133], [6.033, 8.542, 3.123], [6.05, 9.955, 1.037], [3.972, 5.633, 5.213], [3.983, 7.004, 7.345], [6.005, 8.51, 7.335], [6.041, 9.936, 5.235]]}}, "second_layer": {"material": "GaAs", "cell": "four atoms", "unstrained_a_by_Vegards_law_A": 5.651, "mean_strain_in_plane_percent": 0.0, "strain_along_growth_axis_percent": -0.0, "mean_tensile_stress_in_plane_GPa": -0.0, "mean_bond_lengths_A": {"Ga–As": 2.447}, "band_gap_eV": {"HSE06": 1.412, "HSE06 with spin–orbit coupling": 1.304}, "HSE06_valleys_above_conduction_edge_eV": {"Γ": [-0.0], "L": [0.35, 0.35, 0.35, 0.35], "Δ": [0.62, 0.62, 0.62], "X": [0.65, 0.65, 0.65]}, "r2SCAN_splitting_of_top_two_valence_bands_eV": 0.0, "structure_before_relaxing": {"cell_A": [[3.996, 0.0, 0.0], [0.0, 5.651, 0.0], [0.0, 0.0, 3.996]], "symbols": ["Ga", "As", "Ga", "As"], "positions_A": [[0.0, 0.0, 0.999], [0.0, 1.413, 2.997], [1.998, 2.826, 2.997], [1.998, 4.238, 0.999]]}, "structure_after_relaxing": {"cell_A": [[3.996, 0.0, 0.0], [0.0, 5.651, 0.0], [0.0, 0.0, 3.996]], "symbols": ["Ga", "As", "Ga", "As"], "positions_A": [[0.0, 0.0, 0.999], [0.0, 1.413, 2.997], [1.998, 2.826, 2.997], [1.998, 4.238, 0.999]]}}, "superlattice_before_relaxing": {"cell_A": [[7.992, 0.0, 0.0], [0.0, 11.302, 0.0], [0.0, 0.0, 32.722]], "symbols": ["Zn", "Se", "Zn", "Se", "Zn", "Se", "Zn", "Se", "Zn", "Se", "Zn", "Se", "Mg", "Se", "Mg", "Se", "Mg", "Se", "Zn", "S", "Mg", "Se", "Mg", "Se", "Mg", "Se", "Mg", "Se", "Mg", "Se", "Mg", "Se", "Zn", "Se", "Zn", "Se", "Zn", "Se", "Zn", "Se", "Zn", "Se", "Zn", "Se", "Mg", "Se", "Mg", "Se", "Mg", "Se", "Zn", "S", "Mg", "Se", "Mg", "Se", "Mg", "Se", "Mg", "Se", "Mg", "Se", "Mg", "Se", "Ga", "As", "Ga", "As", "Ga", "As", "Ga", "As", "Ga", "As", "Ga", "As", "Ga", "As", "Ga", "As", "Ga", "As", "Ga", "As", "Ga", "As", "Ga", "As", "Ga", "As", "Ga", "As", "Ga", "As", "Ga", "As", "Ga", "As", "Ga", "As", "Ga", "As", "Ga", "As", "Ga", "As", "Ga", "As", "Ga", "As", "Ga", "As", "Ga", "As", "Ga", "As", "Ga", "As", "Ga", "As", "Ga", "As", "Ga", "As", "Ga", "As", "Ga", "As"], "positions_A": [[0.034, 0.059, 1.058], [7.978, 1.403, 3.12], [1.958, 2.83, 3.121], [1.935, 4.144, 1.042], [0.019, 0.06, 5.194], [0.048, 1.333, 7.319], [1.963, 2.82, 7.332], [1.977, 4.09, 5.228], [7.958, 5.574, 1.074], [0.044, 7.002, 3.063], [1.965, 8.49, 3.114], [1.96, 9.886, 1.112], [0.009, 5.646, 5.212], [7.968, 6.93, 7.402], [1.95, 8.508, 7.339], [1.944, 9.863, 5.155], [3.989, 0.085, 1.07], [4.01, 1.531, 3.124], [6.033, 2.887, 3.067], [6.06, 4.21, 1.128], [3.978, 0.096, 5.214], [3.971, 1.471, 7.34], [6.05, 2.912, 7.407], [5.999, 4.144, 5.165], [4.04, 5.583, 1.087], [3.955, 7.089, 3.133], [6.033, 8.542, 3.123], [6.05, 9.955, 1.037], [3.972, 5.633, 5.213], [3.983, 7.004, 7.345], [6.005, 8.51, 7.335], [6.041, 9.936, 5.235], [0.034, 0.059, 9.427], [7.978, 1.403, 11.489], [1.958, 2.83, 11.49], [1.935, 4.144, 9.412], [0.019, 0.06, 13.563], [0.048, 1.333, 15.688], [1.963, 2.82, 15.701], [1.977, 4.09, 13.597], [7.958, 5.574, 9.443], [0.044, 7.002, 11.432], [1.965, 8.49, 11.483], [1.96, 9.886, 9.481], [0.009, 5.646, 13.581], [7.968, 6.93, 15.771], [1.95, 8.508, 15.708], [1.944, 9.863, 13.524], [3.989, 0.085, 9.439], [4.01, 1.531, 11.493], [6.033, 2.887, 11.436], [6.06, 4.21, 9.497], [3.978, 0.096, 13.583], [3.971, 1.471, 15.709], [6.05, 2.912, 15.777], [5.999, 4.144, 13.534], [4.04, 5.583, 9.456], [3.955, 7.089, 11.502], [6.033, 8.542, 11.492], [6.05, 9.955, 9.406], [3.972, 5.633, 13.583], [3.983, 7.004, 15.714], [6.005, 8.51, 15.704], [6.041, 9.936, 13.604], [0.0, 0.0, 17.737], [0.0, 1.413, 19.735], [1.998, 2.826, 19.735], [1.998, 4.238, 17.737], [0.0, 0.0, 21.733], [0.0, 1.413, 23.731], [1.998, 2.826, 23.731], [1.998, 4.238, 21.733], [0.0, 0.0, 25.729], [0.0, 1.413, 27.727], [1.998, 2.826, 27.727], [1.998, 4.238, 25.729], [0.0, 0.0, 29.725], [0.0, 1.413, 31.723], [1.998, 2.826, 31.723], [1.998, 4.238, 29.725], [0.0, 5.651, 17.737], [0.0, 7.064, 19.735], [1.998, 8.476, 19.735], [1.998, 9.889, 17.737], [0.0, 5.651, 21.733], [0.0, 7.064, 23.731], [1.998, 8.476, 23.731], [1.998, 9.889, 21.733], [0.0, 5.651, 25.729], [0.0, 7.064, 27.727], [1.998, 8.476, 27.727], [1.998, 9.889, 25.729], [0.0, 5.651, 29.725], [0.0, 7.064, 31.723], [1.998, 8.476, 31.723], [1.998, 9.889, 29.725], [3.996, 0.0, 17.737], [3.996, 1.413, 19.735], [5.994, 2.826, 19.735], [5.994, 4.238, 17.737], [3.996, 0.0, 21.733], [3.996, 1.413, 23.731], [5.994, 2.826, 23.731], [5.994, 4.238, 21.733], [3.996, 0.0, 25.729], [3.996, 1.413, 27.727], [5.994, 2.826, 27.727], [5.994, 4.238, 25.729], [3.996, 0.0, 29.725], [3.996, 1.413, 31.723], [5.994, 2.826, 31.723], [5.994, 4.238, 29.725], [3.996, 5.651, 17.737], [3.996, 7.064, 19.735], [5.994, 8.476, 19.735], [5.994, 9.889, 17.737], [3.996, 5.651, 21.733], [3.996, 7.064, 23.731], [5.994, 8.476, 23.731], [5.994, 9.889, 21.733], [3.996, 5.651, 25.729], [3.996, 7.064, 27.727], [5.994, 8.476, 27.727], [5.994, 9.889, 25.729], [3.996, 5.651, 29.725], [3.996, 7.064, 31.723], [5.994, 8.476, 31.723], [5.994, 9.889, 29.725]]}, "superlattice_after_relaxing": {"cell_A": [[7.992, 0.0, 0.0], [0.0, 11.302, 0.0], [0.0, 0.0, 32.722]], "symbols": ["Zn", "Se", "Zn", "Se", "Zn", "Se", "Zn", "Se", "Zn", "Se", "Zn", "Se", "Mg", "Se", "Mg", "Se", "Mg", "Se", "Zn", "S", "Mg", "Se", "Mg", "Se", "Mg", "Se", "Mg", "Se", "Mg", "Se", "Mg", "Se", "Zn", "Se", "Zn", "Se", "Zn", "Se", "Zn", "Se", "Zn", "Se", "Zn", "Se", "Mg", "Se", "Mg", "Se", "Mg", "Se", "Zn", "S", "Mg", "Se", "Mg", "Se", "Mg", "Se", "Mg", "Se", "Mg", "Se", "Mg", "Se", "Ga", "As", "Ga", "As", "Ga", "As", "Ga", "As", "Ga", "As", "Ga", "As", "Ga", "As", "Ga", "As", "Ga", "As", "Ga", "As", "Ga", "As", "Ga", "As", "Ga", "As", "Ga", "As", "Ga", "As", "Ga", "As", "Ga", "As", "Ga", "As", "Ga", "As", "Ga", "As", "Ga", "As", "Ga", "As", "Ga", "As", "Ga", "As", "Ga", "As", "Ga", "As", "Ga", "As", "Ga", "As", "Ga", "As", "Ga", "As", "Ga", "As", "Ga", "As"], "positions_A": [[0.021, 0.029, 0.998], [7.986, 1.289, 3.125], [1.962, 2.722, 3.113], [1.933, 4.134, 1.083], [0.023, -0.042, 5.2], [0.047, 1.241, 7.311], [1.969, 2.719, 7.313], [1.988, 3.995, 5.214], [7.934, 5.591, 0.971], [0.036, 6.9, 3.063], [1.959, 8.379, 3.09], [1.935, 9.786, 1.076], [0.014, 5.54, 5.195], [7.975, 6.831, 7.375], [1.961, 8.392, 7.298], [1.952, 9.766, 5.128], [3.981, -0.021, 1.043], [4.018, 1.422, 3.103], [6.048, 2.778, 3.011], [6.072, 4.121, 1.058], [3.979, 0.002, 5.197], [3.977, 1.37, 7.322], [6.049, 2.816, 7.355], [6.003, 4.045, 5.113], [4.067, 5.537, 1.083], [3.961, 7.0, 3.152], [6.035, 8.435, 3.103], [6.058, 9.842, 0.988], [3.98, 5.534, 5.21], [4.0, 6.909, 7.331], [6.018, 8.414, 7.303], [6.04, 9.841, 5.206], [0.027, -0.05, 9.408], [7.982, 1.308, 11.462], [1.966, 2.735, 11.458], [1.943, 4.055, 9.387], [0.022, -0.039, 13.54], [0.062, 1.275, 15.654], [1.973, 2.822, 15.766], [1.99, 3.978, 13.576], [7.958, 5.477, 9.421], [0.039, 6.904, 11.415], [1.964, 8.39, 11.432], [1.955, 9.778, 9.431], [0.027, 5.537, 13.555], [7.988, 6.922, 15.704], [1.984, 8.487, 15.659], [1.949, 9.776, 13.455], [3.971, -0.017, 9.418], [4.015, 1.426, 11.478], [6.035, 2.79, 11.37], [6.055, 4.117, 9.44], [3.965, 0.005, 13.577], [3.931, 1.334, 15.761], [6.009, 2.784, 15.651], [6.0, 4.06, 13.455], [4.041, 5.498, 9.439], [3.953, 6.988, 11.496], [6.024, 8.439, 11.462], [6.036, 9.852, 9.379], [3.967, 5.529, 13.569], [3.988, 6.933, 15.703], [5.996, 8.478, 15.691], [6.032, 9.853, 13.562], [0.005, 0.026, 17.838], [-0.005, 1.538, 19.753], [1.994, 2.94, 19.755], [1.988, 4.272, 17.71], [-0.003, 0.1, 21.746], [-0.002, 1.515, 23.748], [1.995, 2.928, 23.752], [1.995, 4.348, 21.756], [-0.0, 0.104, 25.75], [0.001, 1.51, 27.756], [1.999, 2.924, 27.758], [1.996, 4.336, 25.755], [-0.001, 0.104, 29.761], [0.005, 1.469, 31.782], [1.992, 2.855, 31.667], [1.996, 4.358, 29.746], [-0.006, 5.654, 17.853], [0.001, 7.18, 19.755], [1.996, 8.596, 19.762], [1.999, 9.96, 17.755], [-0.002, 5.758, 21.754], [-0.001, 7.167, 23.754], [1.996, 8.579, 23.769], [1.996, 9.99, 21.771], [-0.0, 5.751, 25.749], [0.0, 7.173, 27.741], [2.001, 8.583, 27.77], [1.997, 9.993, 25.767], [-0.002, 5.76, 29.732], [-0.013, 7.074, 31.774], [1.99, 8.457, 31.693], [1.999, 9.992, 29.783], [3.986, 0.034, 17.88], [3.996, 1.543, 19.781], [5.993, 2.956, 19.765], [5.994, 4.289, 17.734], [3.995, 0.1, 21.76], [3.995, 1.518, 23.752], [5.993, 2.93, 23.769], [5.993, 4.347, 21.774], [3.994, 0.103, 25.744], [3.993, 1.506, 27.742], [5.991, 2.918, 27.778], [5.993, 4.336, 25.774], [3.998, 0.123, 29.756], [4.001, 1.516, 31.746], [6.01, 2.872, 31.722], [5.996, 4.352, 29.773], [3.992, 5.649, 17.84], [3.99, 7.174, 19.748], [5.991, 8.595, 19.75], [5.988, 9.979, 17.754], [3.994, 5.758, 21.75], [3.994, 7.167, 23.751], [5.993, 8.578, 23.758], [5.991, 9.986, 21.762], [3.994, 5.749, 25.745], [3.995, 7.164, 27.74], [5.991, 8.58, 27.742], [5.992, 9.995, 25.749], [3.998, 5.774, 29.751], [4.005, 7.109, 31.777], [5.998, 8.478, 31.639], [5.994, 9.999, 29.739]]}, "run_times": ["r²SCAN+rVV10 relaxation of a strained layer in VASP, 2 runs (4 to 32 atoms): 31 to 2,566 s each on 16 vCPUs (AMD EPYC).", "r²SCAN and HSE06 levels of a strained layer in VASP, 2 runs (4 to 32 atoms): 118 to 1,804 s each on 16 vCPUs (AMD EPYC).", "r²SCAN levels of a strained layer, without and with spin–orbit coupling, in VASP, 2 runs (4 to 32 atoms): 30 to 500 s each on 16 vCPUs (AMD EPYC, Intel Xeon).", "r²SCAN relaxation of the superlattice in VASP (128 atoms): 3,826 s on 60 vCPUs (AMD EPYC)."]}